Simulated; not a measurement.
{"formula": "Ag3AuF6", "space_group": "P2_1/c", "property": "relaxed structure and formation energy", "method": {"name": "r²SCAN", "program": "dft", "known_error": "On oxides and halides in our tests, it missed measured formation enthalpies by 0.07 eV per atom and volumes by 1% on average. Its competing phases and elements may have used any of our builds. Put on one zero, their energies agreed within 0.13 meV per atom in nine of ten, but about one magnetic run in fifty ended in another state."}, "notes": ["The values with spin–orbit coupling rest on a further run, with no atom moved. All the others leave it out.", "The hull is built from a list of measured and predicted phases of these elements, in the same method. Most of those were relaxed by a learned potential and then loosely by DFT, which in a few left the potential's cell as it was.", "In our tests the cohesive energies of 22 transition metals missed by 0.4 eV per atom on average, and a compound carries its elements' errors in proportion.", "A label such as Ag1 counts that element's sites, in the structure's order.", "The formation energy is relative to fcc Ag, fcc Au and F₂ molecules.", "Our list of phases has no other structure of this formula, so none was compared.", "r²SCAN puts Cu's and Ag's filled d levels too high, so such a compound's gap is typically 1 to 2 eV too narrow, and can close."], "structure": {"cell": {"a": 6.427, "b": 6.038, "c": 8.489, "beta": 114.68}, "sites": [["Ag", "2a", 0, 0, 0], ["Ag", "4e", 0.1921, 0.0727, 0.7272], ["Au", "2d", 0.5, 0, 0.5], ["F", "4e", 0.0834, 0.1893, 0.4147], ["F", "4e", 0.3019, 0.7381, 0.4359], ["F", "4e", 0.4097, 0.0756, 0.2557]], "relaxed_in": "r²SCAN", "before_relaxation": {"source": "a calculated one from the Alexandria database", "space_group": "P2_1/c", "cell": {"a": 6.164, "b": 6.119, "c": 9.699, "beta": 117.81}, "sites": [["Ag", "2a", 0, 0, 0], ["Ag", "4e", 0.1961, 0.0794, 0.7347], ["Au", "2d", 0.5, 0, 0.5], ["F", "4e", 0.058, 0.2042, 0.4001], ["F", "4e", 0.3121, 0.7172, 0.4441], ["F", "4e", 0.4052, 0.0627, 0.2745]]}}, "values": {"formation_energy_eV_per_atom": -1.188, "energy_above_hull_meV_per_atom": 49, "cohesive_energy_eV_per_atom": 2.92, "band_gap_eV": 0.96, "gap_is_direct": false, "least_direct_gap_eV": 1.0, "density_g_per_cm3": 7.04, "volume_Å3_per_atom": 14.97, "magnetic_order": "none", "formation_energy_with_spin_orbit_eV_per_atom": -1.197, "band_gap_with_spin_orbit_eV": 0.98, "least_direct_gap_with_spin_orbit_eV": 1.01, "dimensions_of_bonding": 3, "is_polar": false, "nearest_neighbours_Å": {"Au–F": 1.96, "Ag–F": 2.16}, "neighbours": {"Ag1": "6 F (2 at 2.16, 2 at 2.65 and 2 at 2.66 Å, the nearest two 180° apart) and 4 Ag (2 at 3.08 and 2 at 3.15 Å)", "Ag2": "6 F at 2.30 to 2.66 Å and 2 Ag at 3.08 and 3.15 Å [1 more F at 3.10 Å]", "Au": "6 F (4 at 1.96 and 2 at 2.72 Å) [AuF₄ square]", "F1": "4 Ag at 2.16 to 2.54 Å and 1 Au at 2.72 Å", "F2": "1 Au at 1.96 Å and 2 Ag at 2.47 and 2.65 Å", "F3": "1 Au at 1.96 Å and 3 Ag (1 at 2.50 and 2 at 2.66 Å)"}, "shortest_distances_of_other_pairs_Å": {"Ag–Au": 3.32}, "lowest_mixture_of_other_formulas": [{"formula": "AgAuF4", "space_group": "I4/mcm", "share_of_atoms": 0.6, "formation_energy_eV_per_atom": -1.29, "structure_is_from": "the Materials Project"}, {"formula": "AgF", "space_group": "P6_3/mmc", "share_of_atoms": 0.4, "formation_energy_eV_per_atom": -1.159, "structure_is_from": "our own calculations"}], "energy_above_that_mixture_meV_per_atom": 49}, "notes_on_the_results": {"notes": ["DFT reaches this structure both by itself and after a learned potential has taken the relaxation's first steps. No distortion of lower symmetry was looked for, except any that an order of spins or orbitals brings, so the crystal may be unstable against one.", "Through its 6 F, Ag1 shares edges with 4 Ag, and corners with 4 Ag (Ag–F–Ag 122 to 126°) and 6 Au. Through its 6 F, Ag2 shares edges with 3 Ag and 2 Au, and corners with 8 Ag (Ag–F–Ag 115 to 144°) and 2 Au. Through its 6 F, Au shares edges with 4 Ag, and corners with 10 Ag.", "The AgF in the mixture lies 20 meV per atom below a measured form, which is in space group Fm-3m (COD 9008598).", "No lower state came from starting with parallel or opposed spins.", "The band gap is indirect, from a point near k = (0.17, 0, 0) to the zone-boundary point k = (0.5, 0, 0). The least direct gap lies at the zone-boundary point k = (0.5, 0, 0). Here k is in the reciprocal axes of the conventional cell."]}, "run_times": {"relaxation_and_ground_state": ["The learned potential PET-MAD, first guess at the structure, which DFT may not use (20 atoms): 16 s on 4 vCPUs (AMD EPYC).", "r²SCAN single point, 6 runs (20 atoms): from 11 s (36 k-points) to 40 s (24 k-points, spin-polarised, light settings) on 4 vCPUs (AMD EPYC), summing to 2.2 min.", "r²SCAN relaxation, 4 runs (20 atoms): from 11 s (36 k-points, 8 steps) to 15 s (120 k-points, 2 steps) on 16 vCPUs (AMD EPYC), summing to 51 s.", "r²SCAN single point with band energies, 2 runs (20 atoms, 72 k-points): 9 s (bands at 16 k-points) and 17 s (bands at 152 k-points) on 16 vCPUs (AMD EPYC).", "r²SCAN+SOC single point with band energies (20 atoms, 36 k-points, bands at 15 k-points): 22 s on 16 vCPUs (AMD EPYC).", "Together these used 36 vCPU-minutes."]}}